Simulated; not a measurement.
{"formula": "Y2ZrSe5", "space_group": "Cmcm", "property": "refractive index and optical absorption", "method": {"name": "r²SCAN+rVV10 by independent particles, moved to HSE06's gap, without excitons, local fields, phonons or spin–orbit coupling", "program": "dft", "known_error": "In our tests on 54 crystals with direct gaps over 1.2 eV, it missed the refractive index measured below the gap by 3% on average, while Abbe numbers were about a quarter too high, and absorption near the edge was often only half the measured."}, "notes": ["The onsets share the error of HSE06's gap. In our tests on 150 semiconductors to which it gave 1 to 4 eV, HSE06 missed the measured gap by 0.3 eV on average, and was up to about 1 eV too narrow in ionic ones.", "The remaining notes are on the crystal's structure and ground state.", "The gap in r²SCAN+rVV10 is typically 20 to 30% too narrow, by our tests."], "caution": "Some of these results are doubtful; see the notes after them.", "values": {"refractive_index_at_long_wavelengths": 2.63, "electronic_permittivity": 6.9, "refractive_index_at_589_nm": 3.07, "refractive_index_at_589_nm_by_polarisation": {"along a": 2.94, "along b": 2.99, "along c": 3.28}, "birefringence_at_long_wavelengths": 0.151, "birefringence_at_589_nm": 0.34, "abbe_number": null, "onset_of_direct_absorption_at_1_per_μm_eV": 2.15, "onset_above_band_gap_eV": 0.31, "onset_of_direct_absorption_at_10_per_μm_eV": 2.48, "direct_absorption_at_589_nm_per_μm": 0.71, "efficiency_of_an_ideal_solar_cell_0.5_μm_thick_by_direct_absorption_percent": 16.9}, "structure": {"cell": {"a": 5.485, "b": 13.368, "c": 13.211}, "sites": [["Y", "8f", 0, 0.1491, 0.0601], ["Zr", "4c", 0, 0.8039, 0.25], ["Se", "4c", 0, 0.2636, 0.25], ["Se", "8f", 0, 0.0488, 0.6238], ["Se", "8f", 0, 0.3183, 0.5809]], "relaxed_in": "r²SCAN+rVV10", "starting_structure": "a calculated one from the Alexandria database"}, "ground_state": {"method": "r²SCAN+rVV10", "program": "dft", "energy_above_hull_meV_per_atom": 119, "magnetic_order": "none"}, "notes_on_the_results": {"notes": ["Every transition is moved up by 0.49 eV, which makes the least direct gap 2.00 eV, as in HSE06. The band gap in HSE06 is 1.84 eV, and without phonons nothing is absorbed between the two.", "The transition across r²SCAN+rVV10's least direct gap, at Γ, is weak: its Kane energy 2|p|²/m is 0.19 eV, as a mean over polarisations (0.57 along a, 0.00 along b and 0.00 along c). The first transition at that point whose mean Kane energy is 1 eV or more lies 0.94 eV higher.", "Some polarisation reaches 1 per μm at 2.08 eV, and at 2.34 eV all of them do, a spread of 0.26 eV. By axis, it is first reached at 2.08 eV along a, 2.34 eV along b and 2.11 eV along c.", "Up to 9 eV, the mean ε₂, smoothed by 0.1 eV, has peaks of 9.2 at 3.3 eV, 6.6 at 4.2 eV, 6.9 at 5.1 eV and 6.8 at 6.9 eV.", "Light of 589 nm lies above the direct gap, so the index there is the real part of a complex one, which we haven't tested and which can change fast with the wavelength. The mean index rises by 0.3167 from 656 to 486 nm, for an Abbe number of 6.6, which doesn't count, since the crystal absorbs at or near those wavelengths.", "Sunlight (AM1.5G) offers 18.5 mA/cm² above the band gap of 1.84 eV, of which a film 500 nm thick on a mirror, with no reflection at its front, absorbs 12.0 by direct transitions. With only the radiative loss of a perfect absorber with that gap, a film's efficiency would be 16.9%.", "The remaining notes are on the crystal's structure and ground state.", "Another structure of this formula, one built by analogy with a form of Sm₂ZrSe₅, in space group Pnma, lies 109 meV per atom below the crystal."]}, "run_times": {"this_property": ["HSE06 single point with band energies (16 atoms, 30 k-points, bands at 8 k-points): 46 s on 32 vCPUs (Intel Xeon).", "r²SCAN+rVV10 single point with independent-particle optics (16 atoms, 48 k-points, 24-point k-mesh for the optics, 229 bands, k·p interpolation between the k-points): 4.3 min on 4 vCPUs (Intel Xeon).", "r²SCAN+rVV10 single point with independent-particle optics (16 atoms, 48 k-points, 1 k-point for the optics, 61 empty bands): 80 s on 4 vCPUs (Intel Xeon).", "Together these used 47 vCPU-minutes."]}}